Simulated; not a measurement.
{"material": "amorphous SiO₂/largely crystalline HfO₂ with an oxide layer of 50% Sm and 50% Te", "family": "dipole layers between amorphous silica and largely crystalline hafnia", "design": {"dopant": "Sm", "codopant": "Te", "share": 50}, "added_cations_1e14_per_cm2": {"Sm": 3.63, "Te": 3.63}, "method": "Learned potentials made this structure. NEP89 quenched the two films, and PET-MAD relaxed them, and then, with every mass set to 25 u, melted the middle of the stack at 5000 K, held it at 3200 K for 4.5 ps, cooled it to 1400 K in 9 ps and then to 100 K, and relaxed it. r²SCAN in our DFT code at 500 eV (PAW, Γ point, dipole correction) then relaxed it for up to 12 steps, towards 0.12 eV/Å. Atoms tagged 0 stayed where the potentials put them, and those tagged 2 moved as one body. The undoped stacks' and crystalline oxides' values were calculated beforehand in our DFT code, with the same PAW files. A threshold shift is the vacuum step of a blank, which is the same stack with a layer of HfO₂, less this stack's. The learned potential is poor for open 4f shells, so it melted Y in place of Sm, and only the DFT relaxation tells the two apart. There Sm is trivalent, with its 4f electrons held in the core, so their levels are left out of the gap.", "check_against_measurements": "This method missed its check: for six elements, differences between mean shifts were 0.32 V off, where 0.25 was allowed and predicting no change gives 0.44. That supports a large change's direction, and not its size. The other quantities are unchecked. No measured shift was compared for Sm. No measured shift was compared for Te.", "limits": "There is no silicon channel, gate metal or fixed charge, and the layer was put at the interface by hand. The potentials have no explicit long-range electrostatics. PET-MAD's energies favour large dipoles more than r²SCAN's do, so it probably exaggerates differences between layers. The slab's free faces can set its gap. The melt's height is fixed by an assumed volume for each oxide, which the added thickness mostly repeats.", "note": "This is one small glass. Its step scatters from glass to glass by 0.6 to 1.2 V, depending on the layer, so only the mean of many is a prediction. A state's shares are as our DFT code divides it among the atoms, and another division would give other shares.", "caution": "Some of these results are doubtful; see the notes after them.", "zero_of_the_shifts": "The blank only adds HfO₂ to HfO₂, which should shift nothing, yet its vacuum step lies 0.26 ± 0.05 V from that of the stack with no layer, for an unknown cause. So the zero of these shifts is unsure by about that much, and those from the blank were mostly more negative than the measured ones.", "threshold_shift_of_all_cells_V": {"mean": -0.492, "standard_error": 0.078, "cells": 128, "mean_from_the_stack_with_no_layer": -0.228}, "r2SCAN": {"vacuum_step_hafnia_less_silica_eV": -2.431, "slab_gap_eV": 2.959, "highest_filled_state_shares": {"Si": 0.02, "O": 0.94, "Hf": 0.01, "Sm": 0.03, "Te": 0.0}, "lowest_empty_state_shares": {"Si": 0.0, "O": 0.38, "Hf": 0.62, "Sm": 0.0, "Te": 0.0}, "threshold_shift_V": 1.27, "largest_force_left_eV_per_angstrom": 0.114, "dopants": {"Sm": {"effective_coordination_number": 5.55, "oxygen_bond_angstrom": 2.329, "share_of_its_oxygens_on_Si": 0.5, "share_of_its_oxygens_on_Hf": 0.45}, "Te": {"effective_coordination_number": 3.16, "oxygen_bond_angstrom": 1.916, "share_of_its_oxygens_on_Si": 0.15, "share_of_its_oxygens_on_Hf": 0.54}}, "Si_O_Si_bridges": 41, "oxygens_on_one_Si": 14, "O_O_bonds": 0}, "structure_from_the_learned_potentials": {"cell_angstrom": [10.5, 10.5, 30.0], "elements": "Si Si O O Si O Si O Si Si O O O O O O Si O O Si O O Si O O O O O Si O O O O Si O O Si Si O O Si O Si Si O O Si Si O O O O O O Si O O O O O O O Si O O Si O Si Si O O Si O O O O O O Hf O Hf O O O Hf O O O O O O O Hf O O Hf O O O Hf O Hf Hf Hf Hf O Hf O Hf Hf O Hf O O O O O Hf O O Hf Hf O O Hf Hf O O O O O O O O O Hf Hf O O O Hf O Hf Hf O O O Sm O O Sm O O O O Te O Te O Sm Sm O O Te Te O", "tags": "0101000011100001110111100100111111100110000111000101011000111001111011102221111221112111112212221111212212212112212121122121211112111222112111121111111111111111111111", "positions_angstrom": [[4.026, 0.804, 6.117], [7.108, 3.007, 12.217], [7.85, 9.579, 5.271], [7.927, 5.921, 10.002], [6.425, 9.243, 6.029], [7.815, 1.216, 8.485], [9.622, 6.257, 5.946], [5.628, 2.714, 8.764], [6.495, 9.113, 10.296], [2.351, 2.669, 10.613], [1.271, 3.374, 11.529], [0.784, 2.546, 5.426], [5.471, 4.987, 5.477], [0.204, 5.222, 5.246], [9.85, 6.064, 7.565], [6.014, 7.754, 9.543], [6.51, 1.531, 9.503], [0.731, 8.111, 11.213], [6.724, 6.075, 7.538], [6.567, 6.276, 9.156], [9.973, 4.38, 9.446], [3.548, 3.676, 10.19], [9.041, 4.935, 10.658], [9.876, 7.841, 5.599], [8.093, 5.905, 5.437], [2.238, 9.945, 9.574], [2.8, 4.302, 5.365], [1.184, 4.244, 7.439], [7.59, 8.569, 13.01], [5.791, 0.054, 9.862], [1.326, 6.231, 9.434], [1.918, 2.015, 9.177], [5.319, 2.074, 16.126], [4.658, 3.991, 9.082], [5.478, 5.227, 9.671], [3.598, 0.368, 7.65], [8.024, 10.09, 8.394], [1.05, 6.562, 11.014], [6.44, 8.759, 11.869], [4.524, 2.376, 5.961], [1.084, 0.961, 5.729], [5.212, 10.276, 5.645], [9.383, 9.387, 5.841], [0.034, 9.234, 12.147], [10.147, 5.807, 11.549], [3.091, 4.79, 14.151], [1.238, 4.073, 5.827], [2.177, 0.593, 8.439], [4.113, 4.438, 7.618], [4.382, 1.411, 13.859], [6.049, 7.687, 5.63], [2.908, 9.459, 12.249], [2.629, 0.649, 5.249], [8.059, 9.379, 9.832], [4.424, 1.496, 17.352], [6.734, 9.429, 7.631], [9.28, 9.691, 7.446], [1.032, 0.646, 7.317], [7.026, 2.008, 10.938], [8.495, 3.89, 11.793], [6.275, 9.973, 16.548], [10.432, 10.447, 5.148], [4.257, 4.004, 6.06], [9.385, 9.998, 20.789], [7.061, 2.142, 13.633], [2.225, 10.38, 11.143], [0.598, 0.098, 11.496], [0.467, 5.274, 8.459], [7.849, 5.926, 14.781], [9.004, 8.844, 12.271], [2.907, 1.344, 11.403], [6.55, 6.152, 5.944], [5.521, 9.883, 24.04], [7.987, 8.464, 22.698], [2.971, 10.007, 24.154], [2.166, 5.991, 11.998], [8.184, 6.602, 20.939], [7.895, 2.797, 20.771], [1.4, 2.975, 18.549], [10.494, 10.034, 24.196], [9.823, 1.46, 23.844], [7.639, 7.03, 13.586], [0.253, 8.161, 22.105], [10.047, 6.015, 19.119], [9.59, 4.798, 23.711], [1.592, 9.167, 16.014], [7.384, 9.705, 14.1], [8.29, 1.041, 18.573], [2.193, 3.27, 20.46], [0.072, 4.942, 21.943], [3.082, 6.664, 24.081], [8.011, 4.612, 22.527], [6.146, 1.948, 20.28], [0.586, 3.123, 23.99], [8.456, 6.49, 24.171], [6.742, 10.068, 22.47], [5.004, 3.468, 19.994], [5.5, 1.222, 18.55], [5.31, 5.269, 22.017], [4.556, 8.646, 16.685], [5.55, 1.408, 22.235], [1.542, 6.753, 18.496], [4.226, 8.346, 23.592], [1.916, 3.119, 22.464], [5.973, 0.477, 14.716], [2.739, 8.373, 22.178], [1.627, 10.07, 22.547], [0.863, 1.361, 16.818], [4.278, 1.16, 23.844], [6.967, 9.983, 18.41], [5.303, 8.41, 21.827], [9.648, 8.139, 23.748], [0.396, 6.55, 24.052], [2.714, 9.9, 20.288], [2.816, 4.912, 22.237], [3.651, 0.078, 17.021], [5.803, 1.85, 24.852], [9.374, 5.541, 17.153], [6.717, 10.46, 20.526], [8.673, 3.07, 24.552], [6.952, 6.438, 22.654], [8.88, 4.712, 20.424], [8.062, 0.98, 23.123], [10.084, 3.382, 19.584], [4.345, 5.047, 23.746], [3.911, 8.378, 20.136], [0.719, 2.574, 14.373], [0.242, 1.407, 22.124], [2.486, 6.679, 20.431], [3.502, 3.124, 23.915], [4.936, 6.128, 19.312], [5.214, 9.018, 18.81], [0.522, 6.649, 16.737], [5.574, 6.876, 24.028], [2.756, 1.255, 22.323], [1.709, 6.574, 22.483], [3.601, 4.798, 20.228], [8.203, 8.48, 18.613], [6.034, 4.403, 24.532], [0.792, 1.181, 19.346], [9.475, 1.358, 20.098], [0.535, 8.443, 19.036], [9.368, 8.159, 20.094], [6.863, 2.917, 23.613], [10.474, 3.767, 16.959], [1.278, 6.831, 14.199], [3.625, 7.024, 15.699], [2.78, 0.029, 14.105], [3.017, 8.07, 18.155], [5.87, 4.005, 12.351], [0.776, 4.509, 13.222], [2.356, 4.889, 18.516], [4.532, 9.445, 14.771], [8.255, 6.758, 16.155], [9.248, 5.007, 14.773], [0.258, 8.13, 15.231], [7.678, 5.058, 18.444], [3.27, 6.662, 13.866], [6.538, 5.035, 15.108], [5.067, 3.543, 14.248], [1.767, 10.115, 18.205], [3.199, 2.408, 17.863], [0.589, 9.391, 13.696], [10.078, 2.252, 15.793], [5.837, 5.477, 17.735], [5.942, 7.173, 17.05]]}, "structure_after_r2SCAN": {"cell_angstrom": [10.5, 10.5, 30.0], "elements": "Si Si O O Si O Si O Si Si O O O O O O Si O O Si O O Si O O O O O Si O O O O Si O O Si Si O O Si O Si Si O O Si Si O O O O O O Si O O O O O O O Si O O Si O Si Si O O Si O O O O O O Hf O Hf O O O Hf O O O O O O O Hf O O Hf O O O Hf O Hf Hf Hf Hf O Hf O Hf Hf O Hf O O O O O Hf O O Hf Hf O O Hf Hf O O O O O O O O O Hf Hf O O O Hf O Hf Hf O O O Sm O O Sm O O O O Te O Te O Sm Sm O O Te Te O", "tags": "0101000011100001110111100100111111100110000111000101011000111001111011102221111221112111112212221111212212212112212121122121211112111222112111121111111111111111111111", "positions_angstrom": [[4.026, 0.804, 6.117], [7.264, 3.134, 12.204], [7.85, 9.579, 5.271], [7.954, 5.933, 9.989], [6.425, 9.243, 6.029], [7.815, 1.216, 8.485], [9.622, 6.257, 5.946], [5.628, 2.714, 8.764], [6.523, 9.131, 10.317], [2.386, 2.69, 10.626], [1.356, 3.438, 11.566], [0.784, 2.546, 5.426], [5.471, 4.987, 5.477], [0.204, 5.222, 5.246], [9.85, 6.064, 7.565], [6.039, 7.766, 9.575], [6.545, 1.574, 9.521], [0.774, 8.241, 11.164], [6.724, 6.075, 7.538], [6.585, 6.29, 9.154], [10.026, 4.389, 9.472], [3.585, 3.678, 10.191], [9.112, 5.013, 10.652], [9.876, 7.841, 5.599], [8.093, 5.905, 5.437], [2.289, 9.94, 9.568], [2.8, 4.302, 5.365], [1.184, 4.244, 7.439], [7.663, 8.697, 13.015], [5.842, 0.1, 9.936], [1.343, 6.281, 9.384], [1.926, 1.997, 9.22], [5.568, 2.406, 16.126], [4.681, 4.002, 9.07], [5.496, 5.238, 9.671], [3.598, 0.368, 7.65], [8.024, 10.09, 8.394], [1.101, 6.694, 10.944], [6.481, 8.791, 11.897], [4.524, 2.376, 5.961], [1.084, 0.961, 5.729], [5.212, 10.276, 5.645], [9.383, 9.387, 5.841], [0.064, 9.359, 12.099], [10.203, 5.946, 11.493], [3.192, 5.162, 14.179], [1.238, 4.073, 5.827], [2.177, 0.593, 8.439], [4.113, 4.438, 7.618], [4.606, 1.786, 13.824], [6.049, 7.687, 5.63], [2.939, 9.519, 12.266], [2.629, 0.649, 5.249], [8.078, 9.381, 9.834], [4.701, 1.842, 17.363], [6.734, 9.429, 7.631], [9.28, 9.691, 7.446], [1.032, 0.646, 7.317], [7.082, 2.151, 10.921], [8.66, 3.97, 11.817], [6.591, 10.336, 16.526], [10.432, 10.447, 5.148], [4.257, 4.004, 6.06], [9.675, 10.458, 20.849], [7.311, 2.291, 13.619], [2.258, 10.401, 11.118], [0.633, 0.201, 11.411], [0.467, 5.274, 8.459], [8.071, 6.177, 14.893], [9.056, 8.914, 12.233], [2.942, 1.365, 11.45], [6.55, 6.152, 5.944], [5.839, 10.356, 24.081], [8.304, 8.937, 22.739], [3.289, 10.48, 24.195], [2.223, 6.191, 11.96], [8.478, 7.074, 20.975], [8.184, 3.255, 20.834], [1.699, 3.401, 18.632], [10.812, 10.508, 24.238], [10.14, 1.933, 23.885], [7.747, 7.186, 13.657], [0.565, 8.634, 22.15], [10.353, 6.435, 19.177], [9.907, 5.271, 23.752], [1.801, 9.612, 15.922], [7.484, 9.892, 14.038], [8.536, 1.528, 18.649], [2.544, 3.711, 20.515], [0.399, 5.424, 21.993], [3.4, 7.137, 24.122], [8.328, 5.085, 22.568], [6.459, 2.378, 20.281], [0.904, 3.596, 24.031], [8.773, 6.963, 24.212], [7.06, 10.541, 22.512], [5.332, 3.915, 19.99], [5.776, 1.621, 18.568], [5.63, 5.709, 22.06], [4.834, 8.983, 16.628], [5.868, 1.881, 22.276], [1.851, 7.161, 18.54], [4.544, 8.819, 23.633], [2.233, 3.592, 22.506], [6.194, 0.794, 14.675], [3.056, 8.846, 22.219], [1.945, 10.543, 22.588], [0.954, 1.709, 16.963], [4.595, 1.633, 23.886], [7.25, 10.413, 18.395], [5.625, 8.849, 21.874], [9.966, 8.612, 23.79], [0.713, 7.023, 24.094], [3.132, 10.344, 20.299], [3.134, 5.384, 22.278], [3.988, 0.406, 17.025], [6.121, 2.323, 24.893], [9.693, 5.926, 17.206], [6.999, 10.896, 20.561], [8.991, 3.543, 24.594], [7.27, 6.911, 22.695], [9.183, 5.174, 20.466], [8.379, 1.453, 23.164], [10.396, 3.838, 19.657], [4.663, 5.52, 23.787], [4.271, 8.793, 20.14], [0.982, 2.751, 14.496], [0.554, 1.884, 22.174], [2.82, 7.128, 20.474], [3.82, 3.597, 23.956], [5.264, 6.572, 19.354], [5.567, 9.388, 18.802], [0.811, 7.054, 16.8], [5.892, 7.349, 24.069], [3.074, 1.728, 22.364], [2.027, 7.047, 22.524], [3.937, 5.25, 20.282], [8.543, 8.956, 18.632], [6.352, 4.876, 24.573], [1.099, 1.645, 19.481], [9.756, 1.818, 20.158], [0.868, 8.84, 19.136], [9.669, 8.624, 20.136], [7.181, 3.39, 23.654], [10.796, 4.164, 16.995], [1.41, 7.185, 14.212], [3.818, 7.415, 15.611], [2.901, 0.448, 13.992], [3.336, 8.446, 18.143], [6.092, 4.202, 12.384], [0.887, 4.718, 13.246], [2.688, 5.298, 18.571], [4.733, 9.82, 14.752], [8.566, 7.105, 16.173], [9.452, 5.237, 14.869], [0.459, 8.526, 15.243], [7.98, 5.481, 18.495], [3.358, 7.014, 13.81], [6.8, 5.292, 15.357], [5.197, 3.93, 14.317], [2.06, 10.56, 18.217], [3.425, 2.702, 17.869], [0.594, 9.647, 13.645], [10.278, 2.64, 15.894], [6.135, 5.829, 17.792], [6.188, 7.485, 17.017]]}, "notes_on_the_results": {"known_limit": "Where our DFT code holds a lanthanide's 4f shell in the core, it uses pslibrary's PAW files with an added f projector. That projector was set by agreement with VASP, so a repeat in VASP isn't wholly independent. "}, "run_times": ["melt and quench of 2 cells with the learned potential PET-MAD, 64 runs (166 atoms): 2,149 to 7,914 s each on 4 vCPUs (AMD EPYC, Intel Xeon).", "r²SCAN relaxation in our DFT code, 128 runs (166 atoms): 129 to 959 s each on 16 vCPUs (AMD EPYC, Intel Xeon).", "HSE06 single point in our DFT code, 4 runs (166 atoms): 522 to 1,186 s each on 16 vCPUs (AMD EPYC, Intel Xeon)."]}